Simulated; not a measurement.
{"fragment": "SiC", "formula": "SiC", "face": "PtSi(011)", "about": "Part of a survey of atoms and small clusters of C, B, Si and P, some with N or O, which a precursor or co-reactant might leave in the thermal atomic layer deposition of PtSi on itself. The slab was cut from the crystal at rev-vdW-DF2's lattice (a = 5.657, b = 3.626, c = 5.967 Å), and is 8.2 Å thick, with its lowest 50% of atoms held and Si outermost. In rev-vdW-DF2 it had the lowest surface energy of 37 endings of 9 low-index faces that aren't polar, each in its smallest cell, at chemical potentials midway between those of the film's equilibria with its two neighbouring solids. In rev-vdW-DF2's tests of this slab with Cl, CO and an adatom, a finer k-mesh than the energies' moved an energy of adsorption by up to 0.02 eV (1.4%), and more held layers by 0.11 eV (9.7%), where the percentages are of those energies' mean size.", "method": "Plane-wave PAW DFT. rev-vdW-DF2 made the structures and vibrations, from starts that learned potentials proposed, and r²SCAN+rVV10, optB88-vdW and RPBE are single points on those structures. optB88-vdW is close kin to rev-vdW-DF2, so their agreement shows little, and RPBE has no dispersion, so it binds large fragments too weakly. A star marks what is adsorbed. Each fragment is alone in its cell on a clean face, where a film that grows is crowded and rough. Energies are electronic, with no zero-point energy unless they say so. The slab is Pt48Si48, with its lowest 48 atoms held, in a cell of 1.58 nm² by 22.5 Å, with a dipole correction. Its k-mesh is 2×2 shifted for structures and 2×2 shifted for energies, which are extrapolated from a Gaussian smearing of 0.2 eV. Each energy had a search for lower electronic states. rev-vdW-DF2's also tested for a magnet, and the other methods have spin only where it found one. Free molecules and solids were relaxed in rev-vdW-DF2 too, in cells and meshes of their own, and each method has one cutoff for them and the slab. Atoms count as bonded within 1.22 times the sum of their covalent radii plus 0.1 Å, and hollows of different stacking aren't told apart. Wavenumbers are with the slab held still, so by the reduced mass the stretch of a bond to one of its atoms is too low, by up to about half where that atom is much the lighter.", "search": "The learned potential PET-MAD relaxed 40 starts, which were made by docking it at random sites. It then tried 16 changes to the lowest. Another learned potential relaxed 48 more starts. DFT relaxed 3 of the proposed structures.", "known_errors": ["Against 9 binding energies of H, O and small molecules on Ru, Rh and Ir, derived from measurements, the mean absolute error was 0.33 eV (29% of the mean size) in rev-vdW-DF2, 0.49 (43%) in r²SCAN+rVV10, 0.33 (29%) in optB88-vdW and 0.29 (25%) in RPBE. In rev-vdW-DF2, all of them were too strong. RPBE's error is mostly that of NH₃ and two alkanes, which it binds too weakly or not at all. In rev-vdW-DF2, 7 differences between them of over 0.2 eV (0.61 on average) were 25% off, and 100% had the right sign. So rev-vdW-DF2 missed our pass mark (0.2 eV and 25%, with differences under 50% off and 85% right in sign). Trends between faces are barely tested. No measured case had a halogen, a precursor or a large ligand, or was on Mo or a compound.", "No measured case had B, Si, P, a bare cluster or a C–C scission, and the error in an energy of formation grows with each atom.", "A random 75 early fragments were searched again, about three times as hard and from another seed. In rev-vdW-DF2 that found a state over 0.1 eV lower (3% of a mean formation energy) in 6 of them, by at most 0.8 eV. The larger ones among them had had about 50 to 65 starts on PET-MAD, where later ones have 112."], "formation_energy_eV": {"reaction": "CH4(g) + SiH4(g) → SiC* + 4 H2(g)", "rev-vdW-DF2": 2.58, "r²SCAN+rVV10": 2.93, "optB88-vdW": 2.67, "RPBE": 3.21, "range": "0.63 eV, 22% of their mean size (0.35 eV without RPBE)", "signs": "agree"}, "in_rev-vdW-DF2": {"bonded": "C to 2 Pt and 1 Si; Si to 2 Pt and 1 Si", "bonds_to_the_slab_Å": {"C1–Si(s)": [1.85], "C1–Pt(s)": [2.15, 2.29], "Si2–Pt(s)": [2.53, 2.56], "Si2–Si(s)": [2.57]}, "own_bonds_Å": {"C1–Si2": 1.88}, "bader_charge_e": -0.65, "bader_charges_e": {"C1": -1.65, "Si2": 1.0}, "work_function_eV": {"clean": 5.07, "with_it": 4.98}, "d_band_centre_of_the_bonded_atoms_when_clean_eV": -3.44, "largest_move_of_a_slab_atom_Å": 0.36, "wavenumbers_cm-1": "207 238 268 382 517 770", "poses_and_their_eV_above_it_on_the_structures_mesh": [["C to 2 Pt and 1 Si; Si to 2 Pt and 1 Si", 0.0], ["C to 1 Pt and 2 Si; Si to 3 Pt and 2 Si", 0.5]], "structure_Å": "C1 0.00 0.00 0.46; Si2 0.00 -1.82 0.90; Pt(s) -0.53 -1.11 -1.47; Pt(s) 1.06 1.31 -0.88; Si(s) -1.46 1.09 0.17; Pt(s) 1.57 -3.07 -0.71; Si(s) -2.36 -2.25 -0.01"}, "run_times": ["a search for a fragment's poses with the learned potential PET-MAD (98 atoms): 172 s on 16 vCPUs (Intel Xeon).", "relaxations with a learned potential, and not DFT (98 atoms): 7 s on one shared H100.", "rev-vdW-DF2 relaxation of a slab, 4 runs (96 to 98 atoms): 43 to 294 s each on 16 vCPUs (AMD EPYC, Intel Xeon).", "rev-vdW-DF2 single point on a slab, with a search for lower electronic states, 3 runs (96 to 98 atoms): 43 to 395 s each on 16 vCPUs (AMD EPYC).", "r²SCAN+rVV10 single point on a slab, with a search for lower electronic states, 2 runs (96 to 98 atoms): 121 to 204 s each on 16 vCPUs (AMD EPYC).", "optB88-vdW single point on a slab, with a search for lower electronic states, 2 runs (96 to 98 atoms): 53 to 54 s each on 16 vCPUs (AMD EPYC).", "RPBE single point on a slab, with a search for lower electronic states, 2 runs (96 to 98 atoms): 36 to 37 s each on 16 vCPUs (AMD EPYC, Intel Xeon).", "rev-vdW-DF2 force constants of an adsorbate by finite differences in the DFT code (98 atoms): 321 s on 16 vCPUs (Intel Xeon)."]}